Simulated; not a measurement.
{"formula": "ZnV2O6", "space_group": "C2/m", "property": "lattice thermal conductivity", "of": {"temperature_K": 600}, "method": {"name": "the phonons' Boltzmann equation with three-phonon, four-phonon and isotope scattering, and wave-like tunnelling between branches, on forces from r²SCAN", "program": "The DFT code, phono3py 4.13 and FourPhonon 1.3, with our own scripts for the force constants", "known_error": "In our tests near 300 K, some in PBEsol, crystals that were too anharmonic for this method or had imaginary modes came out at 0.3 to 4 times the measured value."}, "notes": ["Wavevectors q are in the reciprocal axes of the conventional cell.", "The remaining notes are on the crystal's structure and ground state.", "A measured crystal that otherwise matches it is reported with a distortion to a lower symmetry, which the calculated one lacks.", "In our tests on thirteen oxides of pentavalent V, the gap in r²SCAN was from 13% narrower than the measured one to 30% wider, and more often wider."], "caution": "Some of these results are doubtful; see the notes after them.", "structure": {"cell": {"a": 9.265, "b": 3.478, "c": 6.632, "beta": 110.34}, "sites": [["Zn", "2a", 0, 0, 0], ["V", "4i", 0.1959, 0, 0.6607], ["O", "4i", 0.0379, 0, 0.7276], ["O", "4i", 0.3059, 0, 0.4325], ["O", "4i", 0.3458, 0, 0.8888]], "relaxed_in": "r²SCAN", "starting_structure": "a calculated one from the Materials Project"}, "values": {"conductivity_W_per_m_K": null}, "ground_state": {"method": "r²SCAN", "program": "dft", "energy_above_hull_meV_per_atom": 4, "magnetic_order": "none"}, "notes_on_the_results": {"notes": ["The conductivity isn't settled, since at 600 K the calculated widths of its phonons are on average 18.7% of their frequencies, counting none as over 100%, and we trust this perturbation theory only up to 8%. Without four-phonon scattering, whose calculated rates are unsure once they are so high, the mean width would be 11.1%. The fitted force constants give no imaginary phonon.", "The solution itself came to 1.84 W/(m K), as a mean over directions. That and the figures below may be far off, and count as no values. In our tests, crystals that were too anharmonic mostly came out at 0.4 to 0.9 times their measured conductivities, but CuI at 4 times. The force constants were fitted to the forces in 158 randomly displaced supercells, with Born charges found by perturbation theory with r²SCAN.", "By direction, the solution came to 1.47 W/(m K) along a, 2.73 along b and 1.45 along c, and its principal values are 1.24, 1.57 and 2.73. The lowest lies 33° from the normal to a and b.", "The heat capacity is 3.37 MJ/(m³ K). In displacements as large as classical thermal motion's, the cubic forces are 21% of the harmonic ones. The strongest bonds set that figure, which says little of a loosely held atom. Over all the modes, most of which carry little heat, the phonons' widths are on average 18.7% of their frequencies, and would be 11.1% without four-phonon scattering. Four-phonon collisions make 25% of the scattering of those that carry the heat.", "Half of the heat is carried by phonons below 404 cm⁻¹, and nine tenths below 806, in a spectrum that reaches 983. Half is carried by free paths of over 0.77 nm, in modes that hold 5.0% of the heat capacity. Half is carried by phonons that are faster than 3.2 km/s, and half by those that live longer than 0.18 ps. These medians follow whichever modes still carry the heat, so more scattering can raise them. Those figures are of the mean over directions. In the worst one, half of the heat is carried by modes that hold 2.1% of the heat capacity, and the carriers' median speed that way is 1.9 km/s and their median lifetime 0.20 ps. In the best, those are 4.2%, 3.3 km/s and 0.17 ps.", "By frequency, in steps of 100 cm⁻¹ from zero, the shares of the heat are 24, 9, 6, 11, 13, 7, 12, 8 and 6%, with 4% above 900. By branch, counted from the lowest at each wavevector, the first 6 carry 9, 9, 7, 3, 1 and 1%, and the other 21 together 70%.", "These are the 8 modes with the largest shares of the heat on this mesh of 1,050 wavevectors, each with its number of equivalent wavevectors, its frequency, speed and lifetime, and their joint share: branch 2 at q = (0, 1/15, 0), ×2, 23 cm⁻¹, 3.6 km/s, 11 ps, 1.8%; branch 3 at q = (0, 0, 1/7), ×2, 41 cm⁻¹, 6.0 km/s, 2.8 ps, 1.5%; branch 1 at q = (1/5, 0, −1/7), ×2, 30 cm⁻¹, 3.5 km/s, 7.1 ps, 1.4%; branch 22 at q = (0, 1/15, 1/7), ×4, 670 cm⁻¹, 23 km/s, 0.18 ps, 1.3%; branch 1 at q = (1/5, 0, 0), ×2, 15 cm⁻¹, 3.0 km/s, 9.7 ps, 1.3%; branch 22 at q = (1/5, 1/15, 0), ×4, 640 cm⁻¹, 24 km/s, 0.15 ps, 1.3%; branch 3 at q = (1/5, 0, 0), ×2, 38 cm⁻¹, 5.1 km/s, 3.0 ps, 1.2%; branch 3 at q = (1/5, 0, −1/7), ×2, 56 cm⁻¹, 6.3 km/s, 1.7 ps, 1.0%. The modes nearest Γ also stand for the longer waves that the mesh misses, so their shares, and those of the lowest frequencies, depend on the mesh. The four-phonon rates are sampled at random, so the lifetime and share of a mode that is scattered mostly that way can be far off.", "It would be 26% higher without four-phonon scattering, the same with one isotope of each element, and 2% lower by relaxation times, which treat every collision as resisting the flow. Tunnelling between modes gives 45% of it, or 0.82 W/(m K), which is left out of the shares of the heat above. Tunnelling isn't calculated again for any figure in grains, with one isotope or without four-phonon scattering. Our own correction for the longest sound waves, which phono3py's mesh samples poorly, gives 3% of the conductivity. In grains of 100 nm, whose walls scatter every phonon, it is 1.81 W/(m K), or 98% as much.", "At 600 K its phonons are strongly damped. Heat then also shifts their frequencies, which is left out, and can change the value by a third or more.", "A separate calculation of its harmonic spectrum, by frozen waves, found no imaginary mode at its own wavevectors."]}, "run_times": {"this_property": ["Drawing of randomly displaced supercells: 1 s on 4 vCPUs (AMD EPYC).", "r²SCAN single point, 162 runs: from 7 s (27 atoms, 2×2×2 k-mesh) to 71 s (45 atoms, 12 k-points) on 4 vCPUs (AMD EPYC), summing to 56 min.", "r²SCAN DFPT permittivity and Born charges with their ground state (9 atoms, 144 k-points, 576-point k-mesh for the field's response in a reduced basis): 64 s on 16 vCPUs (AMD EPYC).", "phono3py and FourPhonon, phonon Boltzmann transport with three-phonon scattering and randomly sampled four-phonon processes, after a fit of force constants to given forces (9 atoms, 1,050 three-phonon q-points): 6.3 min on 16 vCPUs (AMD EPYC).", "Together these used 5.7 vCPU-hours."]}}